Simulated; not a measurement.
{"formula": "NdRe2", "space_group": "P6_3/mmc", "property": "plasma frequency and Fermi velocity", "method": {"name": "r²SCAN", "program": "Our DFT code and BoltzTraP2 26.3.1", "known_error": "In our tests on 28 metals, its plasma frequencies missed the measured ones by 13% in the median and were mostly too high, most of all in the magnets Fe and FeSn, at 1.7 and 2.6 times the measured."}, "notes": ["BoltzTraP2 interpolated the bands from 1188 irreducible k-points. The sums over the Fermi surface are at 300 K, without spin–orbit coupling. The plasma frequency is Drude's, unscreened. All electrons are taken to have one mean free path λ, which isn't calculated. Correlations that make electrons heavier are left out.", "The remaining notes are on the crystal's structure and ground state.", "Nd is calculated as trivalent, with its 4f electrons held in the core, so their moment and levels are left out. Its PAW file is pslibrary's, regenerated with an added f projector that was set by agreement with VASP.", "The ground state's values with spin–orbit coupling are our DFT code's without it, plus the changes that VASP finds in r²SCAN, since our DFT code can't add it with our PAW files that hold 4f electrons in the core."], "structure": {"cell": {"a": 5.497, "c": 8.908}, "sites": [["Nd", "4f", "1/3", "2/3", 0.0622], ["Re", "2a", 0, 0, 0], ["Re", "6h", 0.8303, 0.6606, 0.25]], "relaxed_in": "r²SCAN", "starting_structure": "a calculated one from the Materials Project"}, "values": {"plasma_frequency_eV": 3.55, "rms_fermi_velocity_1e5_m_per_s": 3.5, "resistivity_times_mean_free_path_1e-16_ohm_m2": 16.1, "lowest_plasma_frequency_eV": 3.48, "highest_plasma_frequency_eV": 3.58, "resistivity_times_mean_free_path_along_best_axis_1e-16_ohm_m2": 15.9, "resistivity_times_mean_free_path_along_worst_axis_1e-16_ohm_m2": 16.7}, "ground_state": {"method": "r²SCAN", "program": "our DFT code", "energy_above_hull_meV_per_atom": 21, "magnetic_order_without_4f_moments": "none"}, "notes_on_the_results": {"notes": ["The plasma frequency is 3.58 eV in the ab plane and 3.48 along c, with a root mean square of 3.55. On their own k-mesh, these sums have 0.76 states per eV and atom at the Fermi level.", "The resistivity times λ is 15.9 × 10⁻¹⁶ Ω m² in the ab plane and 16.7 along c, with a harmonic mean of 16.1."]}, "run_times": {"this_property": ["Our DFT code, r²SCAN single point with band energies (12 atoms, 245 k-points, bands at 48 k-points): 20 s on 4 vCPUs (AMD EPYC).", "Our DFT code, r²SCAN single point with band energies, 9 runs (12 atoms, 245 k-points): from 10 s (bands at 198 k-points) to 56 s (bands at 594 k-points) on 16 vCPUs (AMD EPYC), summing to 3.6 min.", "BoltzTraP2, band interpolation and Boltzmann transport, 5 runs (12 atoms, 14 bands): from 5 s (48 irreducible k-points) to 15 s (1,188 irreducible k-points) on 4 vCPUs, summing to 43 s.", "Together these used 62 vCPU-minutes."]}}